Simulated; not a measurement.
{"formula": "FeC6N6H4", "space_group": "P2_1/c", "property": "spin–orbit splittings at the band edges", "method": {"name": "r²SCAN with spin–orbit coupling", "program": "dft", "known_error": "In our tests on 11 semiconductors with no atom heavier than tellurium, r²SCAN's split-off energies were typically 5% under the measured ones (in Carrier and Wei, arXiv:cond-mat/0403409), while its gaps are usually too narrow, and its spin splittings have had only one test against measurement (Sakano et al., arXiv:1205.3005)."}, "notes": ["The bands, and so the gap, were made self-consistent with spin–orbit coupling, with no atom moved.", "The crystal has an inversion, which with time reversal keeps every level twofold, so no band's spins are split.", "Coordinates of k are in the reciprocal axes of the conventional cell.", "The remaining notes are on the crystal's structure and ground state.", "In a crystal of molecules, the gap in r²SCAN+rVV10 was typically 35 to 45% narrower than by G₀W₀ in our tests."], "structure": {"cell": {"a": 6.114, "b": 10.764, "c": 6.944, "beta": 104.78}, "sites": [["Fe", "2a", 0, 0, 0], ["C", "4e", 0.1419, 0.051, 0.8071], ["C", "4e", 0.1708, 0.645, 0.5338], ["C", "4e", 0.2266, 0.0741, 0.2026], ["N", "4e", 0.2291, 0.0809, 0.6848], ["N", "4e", 0.2811, 0.7339, 0.5558], ["N", "4e", 0.3642, 0.1165, 0.3345], ["H", "4e", 0.2908, 0.098, 0.5621], ["H", "4e", 0.4157, 0.7009, 0.094]], "relaxed_in": "r²SCAN+rVV10", "starting_structure": "a measured one from the Crystallography Open Database"}, "values": {"r²SCAN_gap_without_the_coupling_eV": 4.85, "r²SCAN_gap_with_the_coupling_eV": 4.83, "valence_top_at": "near k = (0.25, 0, 0.38)", "conduction_bottom_at": "Γ", "valence_spin_splitting_meV": 0, "valence_spin_splitting_coefficient_α_eV_Å": 0, "conduction_spin_splitting_meV": 0, "conduction_spin_splitting_coefficient_α_eV_Å": 0}, "ground_state": {"method": "r²SCAN+rVV10", "program": "dft", "energy_above_hull_meV_per_atom": 376, "magnetic_order": "none"}, "notes_on_the_results": {"notes": ["Without the coupling, neither edge is a threefold level that lies clear of the other bands, so no split-off energy is given.", "The remaining notes are on the crystal's structure and ground state.", "Its volume ends 5% smaller than in the measured structure from which it began. The calculation leaves out thermal and zero-point expansion."]}, "run_times": {"this_property": ["r²SCAN single point (34 atoms, 24 k-points): 12 s on 4 vCPUs (AMD EPYC).", "r²SCAN single point (34 atoms, 90 k-points): 9 s on 16 vCPUs (AMD EPYC).", "r²SCAN single point with band energies, 2 runs (34 atoms, 24 k-points): 9 s (bands at 27 k-points) and 13 s (bands at 81 k-points) on 16 vCPUs (AMD EPYC).", "r²SCAN+SOC single point with band energies (34 atoms, 24 k-points, with a search for the band edges over many further k-points): 22 s on 16 vCPUs (AMD EPYC).", "Together these used 15 vCPU-minutes."]}}